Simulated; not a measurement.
{"formula": "C13H8BrN3O", "space_group": "P-1", "property": "Bader charges", "method": {"name": "r²SCAN+rVV10, with Bader's analysis of the density", "program": "our DFT code", "known_error": "In our tests on over 100 crystals, our DFT code's and VASP's mean charges of an element differed by 0.01 e in the median, and by about 0.3 e at most, in perchlorates, where our DFT code's match a calculation with all the electrons."}, "notes": ["Sites are numbered by element in the order of the structure's list, and are given only where an element's atoms differ by 0.05 e or more.", "A Bader charge is not an oxidation state: in a salt it's usually smaller, and in an alloy it also counts how the atoms share the space.", "Our own script averages the atoms' charges, and gives any maximum of the density on a bond between two like atoms of a non-metal or metalloid to those atoms.", "The remaining notes are on the crystal's structure and ground state.", "In a crystal of molecules, the gap in r²SCAN+rVV10 was typically 35 to 45% narrower than by G₀W₀ in our tests."], "structure": {"cell": {"a": 6.689, "b": 9.09, "c": 10.067, "alpha": 111.97, "beta": 93.15, "gamma": 98.72}, "sites": [["C", "2i", 0.036, 0.3146, 0.4261], ["C", "2i", 0.0459, 0.2746, 0.7817], ["C", "2i", 0.0422, 0.5876, 0.1887], ["C", "2i", 0.0657, 0.8704, 0.3215], ["C", "2i", 0.1021, 0.7339, 0.6969], ["C", "2i", 0.127, 0.1464, 0.1576], ["C", "2i", 0.233, 0.2725, 0.853], ["C", "2i", 0.2284, 0.2752, 0.4121], ["C", "2i", 0.2292, 0.5984, 0.2606], ["C", "2i", 0.2742, 0.1876, 0.2748], ["C", "2i", 0.3251, 0.7493, 0.3635], ["C", "2i", 0.3869, 0.2539, 0.9091], ["C", "2i", 0.3831, 0.3366, 0.5425], ["H", "2i", -0.0042, 0.3829, 0.5313], ["H", "2i", 0.0032, 0.9799, 0.3479], ["H", "2i", 0.0367, 0.5277, 0.8903], ["H", "2i", 0.1599, 0.0801, 0.0492], ["H", "2i", 0.2514, 0.7006, 0.6886], ["H", "2i", 0.3012, 0.4946, 0.2391], ["H", "2i", 0.4219, 0.1538, 0.2574], ["H", "2i", 0.4382, 0.1074, 0.4829], ["O", "2i", 0.4048, 0.4752, 0.6312], ["N", "2i", 0.0584, 0.8156, 0.8297], ["N", "2i", 0.2461, 0.8833, 0.391], ["N", "2i", 0.4961, 0.2254, 0.548], ["Br", "2i", 0.3934, 0.7814, 0.0055]], "relaxed_in": "r²SCAN+rVV10", "starting_structure": "a measured one from the Crystallography Open Database"}, "values": {"mean_charges_e": {"C": 0.29, "H": 0.14, "O": -1.21, "N": -1.32, "Br": 0.2}, "charges_of_unlike_sites_e": {"C1": -0.03, "C2": 0.09, "C3": -0.02, "C4": 0.59, "C5": 0.54, "C6": 0.55, "C7": -0.14, "C8": -0.04, "C9": 0.01, "C10": -0.02, "C11": 0.99, "C12": -0.23, "C13": 1.54, "H1": 0.09, "H2": 0.08, "H3": 0.09, "H4": 0.09, "H5": 0.1, "H6": 0.13, "H7": 0.07, "H8": 0.49}, "mean_basin_volumes_Å3": {"C": 10.1, "H": 5.4, "O": 17.5, "N": 15.3, "Br": 33.2}}, "ground_state": {"method": "r²SCAN+rVV10", "program": "our DFT code", "energy_above_hull_meV_per_atom": 365, "magnetic_order": "none"}, "notes_on_the_results": {"notes": ["The basins leave out 2% of the cell, where the density is under 0.001 electrons per bohr³."]}, "run_times": {"this_property": ["Our DFT code, r²SCAN+rVV10 single point with Bader charges (52 atoms, 80 k-points): 35 s on 16 vCPUs (AMD EPYC)."]}}